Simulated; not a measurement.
{"formula": "La3NiRu", "space_group": "Pmmn", "property": "electric field gradients and quadrupole couplings", "method": {"name": "r²SCAN", "program": "our DFT code", "known_error": "In our tests on 74 crystals, none a known magnet or with a U, 83 quadrupole couplings lay typically 10% from the measured ones, but small ones can be far off, and in four salts with nearly degenerate d orbitals Fe's Mössbauer splittings were mostly 1.6 to 3 times too large."}, "notes": ["The gradients are for atoms at rest. Vzz is the tensor's principal value of largest size. A coupling is the size of eQVzz/h, for the isotope's tabulated quadrupole moment Q (Stone, IAEA, INDC(NDS)-0833, 2021). A site's number counts its element's sites in the structure's order.", "The gradient at Ni is less sure than the known error says. In our repeats of gradients over 0.3 × 10²¹ V/m² that passed our other checks, our DFT code's and VASP's sizes differed by over a quarter at 17 of 48 sites of Ni and 12 of 44 of Ir, against 4% of all others.", "The gradients are those of the magnetic state, whose order, uneven filling of the orbitals or slight distortion can give a site a gradient or an asymmetry that the structure's symmetry forbids. Where it makes a site's atoms differ, the largest is given. An NQR line leaves out the hyperfine field of that order, which would split it."], "caution": "Some of these results are doubtful; see the notes after them.", "structure": {"origin_choice": 2, "cell": {"a": 3.926, "b": 10.012, "c": 6.633}, "sites": [["La", "2a", 0.25, 0.25, 0.2472], ["La", "4e", 0.25, 0.0662, 0.7394], ["Ni", "2b", 0.25, 0.75, 0.0689], ["Ru", "2b", 0.25, 0.75, 0.4661]], "relaxed_in": "r²SCAN", "starting_structure": "a calculated one from the Alexandria database"}, "values": {"sites": {"La1": {"Vzz_1e21_V_per_m2": -4.23, "asymmetry": 0.57, "Vzz_axis": "along a", "isotope": "139La", "quadrupole_coupling_size_MHz": 21.1, "highest_NQR_line_MHz": 4.36}, "La2": {"Vzz_1e21_V_per_m2": 2.07, "asymmetry": 0.45, "Vzz_axis": "at 71° to its shortest bond (to Ni)", "isotope": "139La", "quadrupole_coupling_size_MHz": 10.3, "highest_NQR_line_MHz": 2.17}, "Ni": {"Vzz_1e21_V_per_m2": 3.88, "asymmetry": 0.72, "isotope": "61Ni", "quadrupole_coupling_size_MHz": 15.2, "highest_NQR_line_MHz": 8.22}, "Ru": {"Vzz_1e21_V_per_m2": 4.17, "asymmetry": 0.24, "isotope": "101Ru", "quadrupole_coupling_size_MHz": 46.4, "highest_NQR_line_MHz": 13.8}}}, "ground_state": {"method": "r²SCAN", "program": "our DFT code", "energy_above_hull_meV_per_atom": 83, "magnetic_order": "ferromagnetic", "kind_of_order_is_decided_in_this_method": false}, "notes_on_the_results": {"notes": ["At Ni and Ru, a coarser mesh of k-points may change the gradient by up to a quarter, or by 0.04 × 10²¹ V/m² where it is small.", "The remaining notes are on the crystal's structure and ground state.", "The magnetic order is undecided, since a rougher run with opposed spins, which are slight within the atomic spheres, ended near or below parallel spins and wasn't followed up. DFT often gives a metal weak moments that the real one lacks, so this one's may not be real."]}, "run_times": {"this_property": ["Our DFT code, r²SCAN single point with electric field gradients, 2 runs (10 atoms, spin-polarised): 76 s (770 k-points) and 2.6 min (1,512 k-points) on 16 vCPUs (AMD EPYC)."]}}